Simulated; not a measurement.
{"material": "LaSe on Ge(001)", "family": "metallic compounds on silicon and germanium", "design": {"semiconductor": "Ge", "face": "(001)", "contact": "LaSe"}, "name": "LaSe on Ge(001)", "semiconductor": "Ge", "semiconductor_face": "(001)", "contact": "LaSe", "contact_structure": "relaxed from COD 1539378", "contact_space_group": "Fm-3m", "spin": "none, so any magnetic order is left out", "terminating_element": null, "segregated_element": null, "method": "Periodic cells of alternating semiconductor and contact, each with two interfaces and its own orientation of the contact, which takes the strain. The learned potential PET-MAD chose each cell's endings and arrangement. Our DFT code then relaxed all but the semiconductor's middle in r²SCAN (PAW, 480 eV). A barrier joins r²SCAN's Fermi level to the bulk's HSE06 band edges through the electrostatic potential in that middle, with spin–orbit coupling in the valence edge. It and the interface energy are means of the cell's two interfaces. The interface energy is against the bulk semiconductor and the strained contact, whose strain energy is the learned potential's, at the chemical potentials given, which are in the middle of any range that is left free, and against the pure element for any added atoms. That with no reservoir has each cell at the potentials that favour it least, of those that the two crystals allow. A relaxation has settled once its forces are under 0.12 eV/Å and the next step promises under 0.03 eV, or once they are under 0.35 eV/Å and two steps have gained under 0.03 eV.", "check_against_measurements": {"summary": "This method failed its comparison with measurements on such contacts. Against published barriers of 12 compound contacts on Si and Ge, half of them sputtered nitrides and most with one reading, it was 0.30 eV off (root mean square). The difference between two contacts was 0.36 eV off, which is worse than the 0.26 eV of predicting none, and had the right sign in only 7 of 18 pairs that differ by 0.2 eV or more. Three of the nitrides, including the worst miss, had an amorphous layer at the interface, which the calculation lacks, but it fails without them too. SiGe and interface energies are unchecked. So these values are this method's, and aren't known to be a real contact's.", "properties": {}}, "known_limit": "In the comparison with measurements, six of the seven contacts on Ge whose electron barriers were calculated under 0.35 eV measure 0.49 to 0.60 eV. So a low calculated electron barrier on Ge, or a high one for holes, is probably not a real contact's.", "notes": ["with one cell, the barrier is that of the arrangement found, and another search could give a different one", "every interface is clean and at 0 K; the search lets the outer 3 to 4 Å of each crystal mix, which for a reactive metal can take up most or all of the contact, as that may be only 11 Å thick", "the search is short and can miss the lowest arrangement, and the barriers have no image lowering or band bending", "the k-mesh is shifted to leave out the zone's centre, so states at a band's very edge aren't sampled; a negative barrier means that the Fermi level lies in the band, and its size is rough", "VASP supplied the band edges' small steps from the k-mesh to the true extrema, and the spin–orbit shift"], "caution": "Some of these results are doubtful; see the notes after them.", "electron_barrier_eV": 0.77, "hole_barrier_eV": -0.12, "hse06_band_gap_eV": 0.65, "interface_energy_J_per_m2": 0.6, "interface_energy_with_no_reservoir_J_per_m2": 0.6, "values_are": "means over the cells", "cells_without_a_result": 0, "barrier_standard_error_eV": 0.14, "barrier_standard_error_is": "from the 0.14 eV by which such a contact's cells usually scatter", "chemical_potentials_against_the_elements_eV": {"Ge": 0.0, "La": -2.26, "Se": -2.26}, "cells": [{"contact_face": "(100)", "contact_strains_percent": [3.9, 3.9], "area_angstrom2": 80.5, "formula": "Ge94La20Se20", "electron_barrier_eV": 0.77, "hole_barrier_eV": -0.12, "interface_energy_J_per_m2": 0.6, "k_mesh": [4, 4, 1], "largest_force_eV_per_angstrom": 0.055, "relaxation_settled": true, "thickest_mixed_layer_angstrom": 0.0, "contact_atoms": 40, "contact_atoms_over_3.6_angstrom_from_the_semiconductors": 25, "structure_from_the_learned_potential": {"lattice_angstrom": [[4.013, 8.027, 0.0], [-8.027, 4.013, 0.0], [1.89, 1.092, 42.912]], "species": ["Se", "Se", "Se", "Se", "La", "La", "La", "La", "Ge", "Ge", "Ge", "Ge", "Ge", "Ge", "Ge", "Ge", "Ge", "Ge", "Ge", "Ge", "Ge", "Ge", "Ge", "Ge", "Ge", "Ge", "Ge", "Ge", "Ge", "Ge", "Ge", "Ge", "Ge", "Ge", "Ge", "Ge", "Ge", "Ge", "Ge", "Ge", "Ge", "Ge", "Ge", "Ge", "Ge", "Ge", "Ge", "Ge", "Ge", "Ge", "Ge", "Ge", "Ge", "Ge", "Ge", "Ge", "Ge", "Ge", "Ge", "Ge", "Ge", "Ge", "Ge", "Ge", "Ge", "Ge", "Ge", "Ge", "Ge", "Ge", "Ge", "Ge", "Ge", "Ge", "Ge", "Ge", "Ge", "Ge", "Ge", "Ge", "Ge", "Ge", "Ge", "Ge", "Ge", "Ge", "Ge", "Ge", "Ge", "Ge", "Ge", "Ge", "Ge", "Ge", "Ge", "Ge", "Ge", "Ge", "Ge", "Ge", "Ge", "Ge", "La", "La", "La", "La", "Se", "Se", "Se", "Se", "La", "La", "La", "La", "Se", "Se", "Se", "Se", "La", "La", "La", "La", "Se", "Se", "Se", "Se", "La", "La", "La", "La", "Se", "Se", "Se", "Se"], "cartesian_positions_angstrom": [[1.052, 9.327, -15.352], [-5.055, 6.735, -15.336], [-1.215, 5.104, -15.194], [-2.796, 10.962, -15.215], [0.001, 2.014, -14.863], [2.001, 6.032, -14.624], [-2.01, 8.035, -14.674], [-4.016, 4.017, -14.416], [3.151, 8.06, -12.62], [0.87, 3.999, -12.62], [-4.498, 8.178, -12.566], [0.492, 7.896, -12.565], [-4.009, 5.867, -11.674], [-4.0, 2.181, -11.668], [0.01, 2.017, -11.318], [-4.126, 10.169, -11.2], [0.128, 5.907, -11.198], [-1.93, 10.074, -10.071], [-2.071, 5.992, -10.074], [-5.902, 5.915, -10.009], [-2.103, 2.123, -10.008], [2.015, 6.025, -9.684], [-2.002, 8.032, -8.646], [-5.987, 3.969, -8.524], [-2.027, 4.071, -8.525], [1.99, 8.143, -8.491], [-5.99, 7.921, -8.492], [-3.967, 8.006, -7.122], [-0.037, 8.053, -7.123], [0.013, 0.025, -7.109], [-0.001, 3.997, -7.109], [-4.008, 4.016, -7.081], [-0.01, 10.036, -5.67], [-4.002, 6.023, -5.67], [-4.013, 10.032, -5.7], [0.0, 2.011, -5.667], [0.001, 6.027, -5.7], [2.007, 6.02, -4.257], [-2.007, 2.007, -4.257], [-2.007, 6.02, -4.257], [-2.007, 10.033, -4.257], [-6.02, 6.02, -4.257], [2.007, 8.027, -2.838], [-2.007, 4.013, -2.838], [-2.007, 8.027, -2.838], [-6.02, 4.013, -2.838], [-6.02, 8.027, -2.838], [-4.013, 8.027, -1.419], [0.0, 0.0, -1.419], [0.0, 4.013, -1.419], [0.0, 8.027, -1.419], [-4.013, 4.013, -1.419], [-4.013, 10.033, 0.0], [0.0, 2.007, 0.0], [0.0, 6.02, 0.0], [0.0, 10.033, 0.0], [-4.013, 6.02, 0.0], [-2.007, 6.02, 1.419], [-2.007, 10.033, 1.419], [-6.02, 6.02, 1.419], [2.007, 6.02, 1.419], [-2.007, 2.007, 1.419], [-2.007, 8.027, 2.838], [-6.02, 4.013, 2.838], [-6.02, 8.027, 2.838], [2.007, 8.027, 2.838], [-2.007, 4.013, 2.838], [0.0, 4.013, 4.257], [0.0, 8.027, 4.257], [-4.013, 4.013, 4.257], [-4.013, 8.027, 4.257], [0.0, 0.0, 4.257], [0.002, 6.017, 5.672], [0.003, 10.038, 5.691], [-4.04, 6.02, 5.682], [-3.991, 10.03, 5.69], [-0.019, 2.005, 5.678], [-2.018, 6.006, 7.077], [2.015, 6.013, 7.092], [-6.058, 5.994, 7.116], [-2.01, 2.012, 7.125], [-1.987, 10.057, 7.142], [-1.928, 8.001, 8.491], [1.925, 3.999, 8.506], [2.069, 8.015, 8.525], [-2.095, 4.029, 8.546], [-6.017, 4.032, 8.627], [-4.012, 7.968, 9.766], [0.097, 7.977, 9.929], [-0.107, 4.084, 9.957], [-8.035, 4.028, 10.069], [-4.03, 4.029, 10.096], [-4.077, 9.861, 11.282], [0.018, 9.936, 11.402], [-3.972, 6.158, 11.417], [-0.161, 2.133, 11.456], [0.035, 6.041, 11.468], [-2.067, 9.41, 12.657], [-6.039, 6.623, 12.729], [-1.949, 6.773, 12.81], [2.054, 5.38, 12.848], [-2.15, 2.027, 13.045], [-7.724, 4.027, 13.794], [-0.302, 9.078, 15.062], [-2.188, 4.914, 15.263], [-6.032, 7.611, 15.582], [-5.103, 4.039, 15.71], [0.523, 6.216, 15.894], [-0.68, 2.176, 15.873], [-3.102, 7.911, 15.902], [-1.081, 2.084, 18.739], [-5.172, 4.102, 18.699], [0.87, 6.19, 18.793], [-3.1, 8.157, 18.778], [-0.103, 9.175, 18.64], [-4.135, 11.128, 18.785], [-2.16, 5.062, 18.647], [-6.096, 7.179, 18.731], [-4.114, 11.14, 21.841], [-0.112, 9.152, 21.771], [-6.126, 7.13, 21.781], [-2.125, 5.106, 21.719], [0.886, 6.132, 21.787], [-3.115, 8.118, 21.756], [-1.106, 2.111, 21.725], [-5.125, 4.12, 21.729], [-3.118, 8.121, 24.72], [0.874, 6.133, 24.772], [-5.11, 4.104, 24.745], [-1.118, 2.117, 24.701], [-6.13, 7.123, 24.855], [-2.118, 5.115, 24.762], [-4.124, 11.135, 24.971], [-0.111, 9.129, 24.907]]}, "structure_relaxed_in_r2scan": {"lattice_angstrom": [[4.013, 8.027, 0.0], [-8.027, 4.013, 0.0], [1.89, 1.102, 42.904]], "species": ["Se", "Se", "Se", "Se", "La", "La", "La", "La", "Ge", "Ge", "Ge", "Ge", "Ge", "Ge", "Ge", "Ge", "Ge", "Ge", "Ge", "Ge", "Ge", "Ge", "Ge", "Ge", "Ge", "Ge", "Ge", "Ge", "Ge", "Ge", "Ge", "Ge", "Ge", "Ge", "Ge", "Ge", "Ge", "Ge", "Ge", "Ge", "Ge", "Ge", "Ge", "Ge", "Ge", "Ge", "Ge", "Ge", "Ge", "Ge", "Ge", "Ge", "Ge", "Ge", "Ge", "Ge", "Ge", "Ge", "Ge", "Ge", "Ge", "Ge", "Ge", "Ge", "Ge", "Ge", "Ge", "Ge", "Ge", "Ge", "Ge", "Ge", "Ge", "Ge", "Ge", "Ge", "Ge", "Ge", "Ge", "Ge", "Ge", "Ge", "Ge", "Ge", "Ge", "Ge", "Ge", "Ge", "Ge", "Ge", "Ge", "Ge", "Ge", "Ge", "Ge", "Ge", "Ge", "Ge", "Ge", "Ge", "Ge", "Ge", "La", "La", "La", "La", "Se", "Se", "Se", "Se", "La", "La", "La", "La", "Se", "Se", "Se", "Se", "La", "La", "La", "La", "Se", "Se", "Se", "Se", "La", "La", "La", "La", "Se", "Se", "Se", "Se"], "cartesian_positions_angstrom": [[1.034, 9.322, -15.311], [-5.048, 6.738, -15.302], [-1.217, 5.074, -15.14], [-2.796, 10.985, -15.164], [0.002, 2.006, -14.818], [2.014, 6.026, -14.62], [-2.006, 8.032, -14.625], [-4.014, 4.016, -14.346], [3.136, 8.049, -12.602], [0.883, 3.998, -12.604], [-4.497, 8.181, -12.543], [0.49, 7.878, -12.545], [-4.013, 5.866, -11.657], [-4.006, 2.166, -11.656], [0.004, 2.01, -11.317], [-4.108, 10.167, -11.183], [0.101, 5.894, -11.183], [-1.918, 10.074, -10.039], [-2.088, 5.984, -10.04], [-5.908, 5.919, -9.997], [-2.111, 2.113, -9.997], [2.01, 6.022, -9.686], [-2.004, 8.029, -8.628], [-5.982, 3.974, -8.507], [-2.04, 4.057, -8.507], [1.982, 8.137, -8.492], [-5.991, 7.92, -8.492], [-3.969, 8.003, -7.118], [-0.04, 8.054, -7.118], [0.007, 0.018, -7.115], [-0.003, 3.998, -7.115], [-4.012, 4.015, -7.063], [-0.009, 10.03, -5.665], [-4.004, 6.025, -5.664], [-4.014, 10.03, -5.698], [0.0, 2.008, -5.672], [0.002, 6.026, -5.698], [2.007, 6.02, -4.257], [-2.007, 2.007, -4.257], [-2.007, 6.02, -4.257], [-2.007, 10.033, -4.257], [-6.02, 6.02, -4.257], [2.007, 8.027, -2.838], [-2.007, 4.013, -2.838], [-2.007, 8.027, -2.838], [-6.02, 4.013, -2.838], [-6.02, 8.027, -2.838], [-4.013, 8.027, -1.419], [0.0, 0.0, -1.419], [0.0, 4.013, -1.419], [0.0, 8.027, -1.419], [-4.013, 4.013, -1.419], [-4.013, 10.033, 0.0], [0.0, 2.007, 0.0], [0.0, 6.02, 0.0], [0.0, 10.033, 0.0], [-4.013, 6.02, 0.0], [-2.007, 6.02, 1.419], [-2.007, 10.033, 1.419], [-6.02, 6.02, 1.419], [2.007, 6.02, 1.419], [-2.007, 2.007, 1.419], [-2.007, 8.027, 2.838], [-6.02, 4.013, 2.838], [-6.02, 8.027, 2.838], [2.007, 8.027, 2.838], [-2.007, 4.013, 2.838], [0.0, 4.013, 4.257], [0.0, 8.027, 4.257], [-4.013, 4.013, 4.257], [-4.013, 8.027, 4.257], [0.0, 0.0, 4.257], [-0.001, 6.018, 5.672], [-0.0, 10.038, 5.686], [-4.037, 6.019, 5.68], [-3.994, 10.029, 5.688], [-0.015, 2.007, 5.672], [-2.019, 6.012, 7.075], [2.015, 6.016, 7.087], [-6.055, 6.0, 7.109], [-2.007, 2.018, 7.107], [-1.989, 10.051, 7.139], [-1.933, 8.002, 8.494], [1.936, 4.005, 8.497], [2.05, 8.024, 8.503], [-2.084, 4.029, 8.527], [-6.017, 4.034, 8.608], [-4.011, 7.968, 9.775], [0.092, 7.992, 9.922], [-0.093, 4.101, 9.93], [-8.044, 4.034, 10.036], [-4.026, 4.03, 10.065], [-4.095, 9.874, 11.283], [0.02, 9.957, 11.385], [-3.983, 6.144, 11.41], [-0.162, 2.146, 11.425], [0.047, 6.044, 11.447], [-2.071, 9.412, 12.643], [-6.055, 6.641, 12.694], [-1.94, 6.779, 12.778], [2.043, 5.378, 12.857], [-2.137, 2.053, 13.03], [-7.662, 4.05, 13.728], [-0.28, 9.072, 14.978], [-2.196, 4.933, 15.205], [-6.019, 7.628, 15.514], [-5.103, 4.033, 15.7], [0.482, 6.204, 15.905], [-0.66, 2.2, 15.868], [-3.11, 7.882, 15.879], [-1.083, 2.076, 18.713], [-5.17, 4.089, 18.678], [0.872, 6.182, 18.778], [-3.083, 8.151, 18.742], [-0.093, 9.168, 18.629], [-4.136, 11.127, 18.778], [-2.16, 5.068, 18.655], [-6.092, 7.166, 18.717], [-4.13, 11.128, 21.834], [-0.122, 9.121, 21.781], [-6.119, 7.144, 21.788], [-2.119, 5.131, 21.735], [0.884, 6.127, 21.794], [-3.125, 8.123, 21.752], [-1.112, 2.122, 21.729], [-5.125, 4.116, 21.731], [-3.102, 8.123, 24.754], [0.857, 6.136, 24.81], [-5.101, 4.101, 24.78], [-1.132, 2.114, 24.744], [-6.134, 7.124, 24.887], [-2.122, 5.119, 24.775], [-4.126, 11.142, 24.99], [-0.112, 9.131, 24.95]]}}], "notes_on_the_results": {"notes": ["at hole barriers under 0.02 eV the Fermi level is inside r²SCAN's own valence band, whose holes may hold the barrier up"]}, "run_times": ["structure search with the learned potential PET-MAD (134 atoms): 504 s on 16 vCPUs (AMD EPYC).", "r²SCAN relaxation in our DFT code (134 atoms): 217 s on 16 vCPUs (AMD EPYC).", "r²SCAN single point in our DFT code (134 atoms): 933 s on 60 vCPUs (Intel Xeon)."]}